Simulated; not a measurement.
{"formula": "RuIBr2", "space_group": "Amm2", "property": "relaxed structure and formation energy", "method": {"name": "r²SCAN+rVV10", "program": "dft", "known_error": "On crystals of molecules or chains in our tests, it missed measured formation enthalpies by 0.07 eV per atom and volumes by 3% on average. Its competing phases and elements may have used any of our builds. Put on one zero, their energies agreed within 0.13 meV per atom in nine of ten, but about one magnetic run in fifty ended in another state."}, "notes": ["A learned potential took the relaxation's first steps, and DFT finished it. No distortion of lower symmetry was looked for, except any that an order of spins or orbitals brings, so the crystal may be unstable against one.", "The values with spin–orbit coupling rest on a further run, with no atom moved. All the others leave it out.", "The hull is built from a list of measured and predicted phases of these elements, in the same method. Most of those were relaxed by a learned potential and then loosely by DFT, which in a few left the potential's cell as it was.", "In our tests the cohesive energies of 22 transition metals missed by 0.4 eV per atom on average, and a compound carries its elements' errors in proportion.", "A label such as Br1 counts that element's sites, in the structure's order.", "The formation energy is relative to hcp Ru, solid I₂ and solid Br₂.", "Our list of phases has no other structure of this formula, so none was compared."], "caution": "Some of these results are doubtful; see the notes after them.", "values": {"formation_energy_eV_per_atom": -0.312, "energy_above_hull_meV_per_atom": 6, "cohesive_energy_eV_per_atom": 3.09, "band_gap_eV": 0.0, "states_at_fermi_level_per_eV_per_atom": null, "unenhanced_sommerfeld_coefficient_mJ_per_K2_per_mol_of_atoms": null, "density_g_per_cm3": 5.53, "volume_Å3_per_atom": 29.09, "magnetic_order": "none", "formation_energy_with_spin_orbit_eV_per_atom": -0.312, "band_gap_with_spin_orbit_eV": 0.0, "states_at_fermi_level_with_spin_orbit_per_eV_per_atom": null, "dimensions_of_bonding": 1, "is_polar": true, "nearest_neighbours_Å": {"Ru–Br": 2.48, "Ru–I": 2.62}, "neighbours": {"Ru": "4 Br (1 at 2.48, 1 at 2.53 and 2 at 2.56 Å), 2 I at 2.62 Å and 2 Ru at 2.72 and 3.21 Å [RuBr₄I₂ octahedron, angles 84 to 95°]", "I": "2 Ru at 2.62 Å (62° apart)", "Br1": "2 Ru at 2.48 Å (67° apart)", "Br2": "2 Ru at 2.53 Å (79° apart)", "Br3": "2 Ru at 2.56 Å (78° apart)"}, "lowest_mixture_of_other_formulas": [{"formula": "RuBr3", "space_group": "Pmmn", "share_of_atoms": 0.667, "formation_energy_eV_per_atom": -0.405, "structure_is_from": "the Materials Project"}, {"formula": "RuI3", "space_group": "R-3", "share_of_atoms": 0.333, "formation_energy_eV_per_atom": -0.144, "structure_is_from": "Alexandria"}], "energy_above_that_mixture_meV_per_atom": 6}, "structure": {"cell": {"a": 5.93, "b": 11.784, "c": 6.662}, "sites": [["Ru", "4c", 0.2294, 0, 0], ["I", "4d", 0, 0.1637, 0.1722], ["Br", "2a", 0, 0, 0.6896], ["Br", "2b", 0.5, 0, 0.2942], ["Br", "4e", 0.5, 0.1449, 0.8461]], "relaxed_in": "r²SCAN+rVV10", "before_relaxation": {"source": "a calculated one from the Open Quantum Materials Database", "space_group": "Amm2", "cell": {"a": 5.984, "b": 11.981, "c": 6.752}, "sites": [["Ru", "4c", 0.2494, 0, 0], ["I", "4d", 0, 0.1594, 0.1617], ["Br", "2a", 0, 0, 0.6992], ["Br", "2b", 0.5, 0, 0.2985], ["Br", "4e", 0.5, 0.1465, 0.8422]]}}, "notes_on_the_results": {"notes": ["Through its 2 I and 4 Br, Ru shares faces with 2 Ru.", "The strongest bonds, judged by their lengths, form chains, and the shortest contact between those is I–Br at 3.90 Å.", "No lower state came from starting with parallel or opposed spins. The first, coarse run had moments, which died in the relaxation.", "With spin–orbit coupling any gap is at most 0.02 eV.", "In our runs, under 1% of the halogen-rich crystals that began from a measured structure were metals without moments. So the real crystal may distort, split its valences or take moments, and have a gap, though HSE06 seldom opened one in such a metal's own structure.", "No value is given for the states at the Fermi level or the Sommerfeld coefficient, since the states vary too steeply with energy there for an average to describe them."]}, "run_times": {"relaxation_and_ground_state": ["The learned potential PET-MAD, first guess at the structure, which DFT may not use (8 atoms): 20 s on 4 vCPUs (Intel Xeon).", "r²SCAN+rVV10 single point, 7 runs (8 atoms): from 8 s (96 k-points, light settings) to 39 s (48 k-points, spin-polarised) on 4 vCPUs (Intel Xeon), summing to 2.9 min.", "r²SCAN+rVV10 single point, 4 runs (16 atoms, spin-polarised, light settings): from 9 s (48 k-points) to 41 s (64 k-points) on 16 vCPUs (Intel Xeon), summing to 88 s.", "r²SCAN+rVV10 relaxation, 3 runs (8 atoms): from 29 s (160 k-points, spin-polarised, 8 steps) to 34 s (160 k-points, spin-polarised, 9 steps) on 16 vCPUs (Intel Xeon), summing to 95 s.", "r²SCAN+rVV10 single point with band energies (8 atoms, 192 k-points, bands at 173 k-points): 11 s on 16 vCPUs (Intel Xeon).", "r²SCAN+rVV10 single point with density of states (8 atoms, 90 k-points, 720-point k-mesh for the density of states): 8 s on 16 vCPUs (Intel Xeon).", "r²SCAN+rVV10+SOC single point with density of states (8 atoms, 90 k-points, 720-point k-mesh for the density of states): 2.0 min on 16 vCPUs (Intel Xeon).", "r²SCAN+rVV10+SOC single point with band energies (8 atoms, 90 k-points, bands at 13 k-points): 17 s on 16 vCPUs (Intel Xeon).", "Together these used 1.7 vCPU-hours."]}}